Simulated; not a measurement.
{"formula": "BaSrCu2Se2F2", "space_group": "P4mm", "property": "point defect", "of": {"defect": "Cu vacancy"}, "method": {"name": "HSE06 supercell at one k-point, with the atoms held where r²SCAN left them after a search in PBEsol, and corrected for its size", "program": "VASP 6.6.1, with our DFT code for the band gap and the permittivities, and pydefect 0.10.1 for the correction"}, "notes": ["Charges from +1 to −1 were calculated, in a supercell of 64 atoms whose images lie 11.7 Å apart. There, at one mean-value k-point, away from Γ, VASP relaxed six defect structures with PBEsol, and then, with r²SCAN, the best at each charge that the defect held. A relaxation stops, often at its first step in the second functional, once it is predicted to gain under 4 meV more in the first or 8 meV in the second, and that gain is counted. One that runs out of steps may have up to 50 meV left. The size correction (after Kumagai and Oba) uses a static permittivity of 11.9 to 13.1 by axis.", "The remaining notes are on the crystal's structure and ground state.", "r²SCAN puts Cu's and Ag's filled d levels too high, so such a compound's gap is typically 0.6 to 1.1 eV too narrow, and can close."], "caution": "Some of these results are doubtful; see the notes after them.", "structure": {"cell": {"a": 4.134, "c": 9.022}, "sites": [["Ba", "1a", 0, 0, 0], ["Sr", "1b", 0.5, 0.5, 0.3323], ["Cu", "2c", 0.5, 0, 0.659], ["Se", "1a", 0, 0, 0.501], ["Se", "1b", 0.5, 0.5, 0.8199], ["F", "2c", 0.5, 0, 0.1803]], "relaxed_in": "r²SCAN", "starting_structure": "a calculated one from the Open Quantum Materials Database"}, "values": {"host_band_gap_eV": 2.53, "stable_charges": [0, -1], "transition_levels": [{"charges": "0/-1", "above_valence_band_eV": 0.1, "below_conduction_band_eV": 2.43, "kind": "shallow acceptor"}]}, "ground_state": {"method": "r²SCAN", "program": "our DFT code", "energy_above_hull_meV_per_atom": 6, "magnetic_order": "none"}, "notes_on_the_results": {"notes": ["VASP then ran HSE06 on two of the defect's structures and on the perfect cell, with the atoms held. Those are the states that were stable in r²SCAN or might become so, and the hybrid hasn't tested any other charge. The valence-band top is the perfect cell's highest level, moved by r²SCAN's step from its k-point to the true top, and the gap of 2.5 eV is HSE06's by our DFT code.", "As the Fermi level rises through the gap, the defect's charge goes from 0 to −1. (0/−1) is shallow: no deeper state of its hole was found, and a hydrogen-like model with a calculated band mass of 1.2 free-electron masses binds it by roughly 0.1 eV. No positive state was found to be stable in the gap.", "Counting from the valence-band top, the study from r²SCAN's energies, in the same gap, has (0/−1) shallow, about 0.1 eV from the valence-band top by a hydrogen-like model.", "At a charge of −1, its 4 nearest Se (at first 2.52 Å away) move about 0.05 Å outwards, and its 4 nearest Cu (at first 2.92 Å away) move by under 0.05 Å on average.", "In HSE06 some of the charge is in a band at a charge of 0, so that state is left out.", "These further numbers aren't settled. A state at a charge of 0 isn't counted, since some of the charge is in a band. If it is counted, then by HSE06's own states, at 0 and −1, (0/−1) lies 0.20 eV above the valence-band top. The energy of so spread a hole depends on the cell. At its one k-point, the perfect crystal's highest filled level lies 0.06 eV below the valence-band top, and the hole gains up to 0.11 eV by exchange with itself.", "A shallow level's depth isn't the hybrid's own, since the model takes its mass and permittivity from the study in r²SCAN. HSE06 often makes so wide a gap too narrow, by a few tenths of an eV or, in the widest, by over 2 eV, so levels may lie further from one edge or both than is given, and one just inside the true gap may be missed."], "on_the_method": {"known_error": "This sort of defect wasn't checked systematically, but donors' levels deeper than 0.1 eV were 0.3 eV from measured ones on average, and anion vacancies' 0.5 eV."}}, "run_times": {"this_property": ["Our DFT code, r²SCAN single point (8 atoms, 64 k-points): 7 s on 4 vCPUs (Intel Xeon).", "Our DFT code, HSE06 single point (8 atoms, 64 k-points): 15 s on 16 vCPUs (AMD EPYC).", "Our DFT code, r²SCAN single point with band energies (8 atoms, 128 k-points, bands at 4 k-points): 12 s on 4 vCPUs (Intel Xeon).", "Our DFT code, r²SCAN DFPT Γ-point phonons, permittivity and Born charges with their ground state (8 atoms, 100 k-points, further k-points of its own for the field's response): 36 s on 16 vCPUs (AMD EPYC).", "pydefect, finite-size charge corrections, 6 runs: 1 to 4 s each on 4 vCPUs, summing to 12 s.", "Its runs, timed or not, include those on the perfect crystal, and the semilocal search for the defect's structures."]}}